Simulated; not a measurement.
{"formula": "TiSe2", "space_group": "P-3m1", "property": "relaxed structure and ground state", "method": {"name": "RPBE", "program": "dft", "in_general": "The crystal is relaxed with density functional theory in a plane-wave PAW code, using RPBE, a GGA functional, with spin. DFT starts from a learned potential's guess (PET-MAD or PET-OMat) where that lies near the starting structure, and from the starting structure too where the guess goes far. A few collinear magnetic orders are tried wherever a moment survives, and the relaxation keeps the starting symmetry unless such an order lowers it. All this is at 0 K, for perfectly ordered crystals, without zero-point energy, spin–orbit coupling, a Hubbard U or long-range dispersion forces."}, "caution": "Some of these results are doubtful; see the notes after them.", "values": {"volume_Å3_per_atom": 30.68, "density_g_per_cm3": 3.71, "formation_energy_eV_per_atom": -1.078, "band_gap_eV": 0.0, "magnetic_order": "none"}, "structure": {"cell": {"a": 3.587, "c": 8.261}, "sites": [["Ti", "1a", 0, 0, 0], ["Se", "2d", "1/3", "2/3", 0.1874]], "relaxed_in": "RPBE", "starting_structure": "a measured one from the Crystallography Open Database", "before_relaxation": {"space_group": "P-3m1", "cell": {"a": 3.548, "c": 5.998}, "sites": [["Ti", "1a", 0, 0, 0], ["Se", "2d", "1/3", "2/3", 0.25]]}}, "measured": ["Measured at an unlisted temperature: a = 3.548 Å and c = 5.998 Å (Angewandte Chemie (German Edition) 60, 68, 1948; COD 1537860). The relaxed volume is 40.8% larger. In the measured cell, the relaxed fractional coordinates put every atom within 0.38 Å of its measured place."], "notes_on_the_results": {"notes": ["Relaxed TiSe₂: space group P-3m1, 3 atoms in the primitive cell, 30.68 Å³ per atom, 3.71 g/cm³", "Neighbours: Ti has 6 Se at 2.59 Å [TiSe₆ octahedron]. Se has 3 Ti at 2.59 Å. The shortest Ti–Ti distance is 3.59 Å.", "The strongest bonds, judged by their lengths, form layers, and the shortest contact between those is Se–Se at 5.56 Å.", "DFT ends in this structure from a learned potential's guess, which lay near the starting structure.", "Formation energy: −1.078 eV per atom, from hcp Ti (space group P6_3/mmc) and trigonal Se (space group P3_121).", "Magnetism: no moments. No lower state came from starting with parallel spins.", "Band gap (RPBE): none, as the valence and conduction bands overlap, by at least 0.35 eV. The density of states at the Fermi level, averaged over about 0.1 eV, is 0.28 per eV per atom."], "on_the_method": {"caveats": ["Its layers, chains or molecules are all but unbound in this functional, so its volume probably depends on where the relaxation stopped."]}}, "run_times": {"this_calculation": ["RPBE single point, 4 runs (3 atoms): from 2 s (196 k-points, spin-polarised) to 6 s (450 k-points, spin-polarised, light settings) on 4 vCPUs (AMD EPYC), summing to 15 s.", "RPBE relaxation, 2 runs (3 atoms): 5 s (540 k-points, 2 steps) and 40 s (648 k-points, 16 steps) on 4 vCPUs (AMD EPYC).", "RPBE relaxation (3 atoms, 2,888 k-points, 4 steps): 14 s on 16 vCPUs (Intel Xeon).", "RPBE single point with band energies, 3 runs (3 atoms, 605 k-points): from 3 s (bands at 8 k-points) to 11 s (bands at 846 k-points) on 4 vCPUs (AMD EPYC), summing to 20 s.", "Together these used 9.1 vCPU-minutes."]}}